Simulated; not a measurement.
{"formula": "BaCuPu2N4", "space_group": "Cmcm", "property": "magnetic ground state among collinear orders", "method": {"name": "r²SCAN", "program": "dft", "known_error": "On compounds of Ce, Yb and the actinides in our tests, it told rightly whether a magnet has a net moment or is an antiferromagnet in 29 of 41, and gave moments to 30 of 43 that have no magnetic order."}, "notes": ["The moments are spins alone, and a site's is that within a sphere whose radius is about 0.4 of its atom's shortest bond.", "A label such as N1 counts that element's sites, in the structure's order.", "The values with spin–orbit coupling rest on a further run, with no atom moved and the spins started along c. All the others leave it out. A small change in an actinide's spin doesn't show that the coupling matters little.", "The polarisation is averaged over about 0.1 eV.", "A partly filled 5f shell has several states in r²SCAN, and a calculation can end in one that is up to 0.1 eV per atom above the lowest, with another gap and another ranking of the magnetic orders. In our tests, r²SCAN's volumes for metals with moments on plutonium ran from 6% too small to 10% too large.", "The moments on plutonium are the spins alone, without the orbital moment, which opposes the spin and is usually as large or larger. The real moments on plutonium, and their order, may be quite different, and in many such metals they vanish.", "The fillings of the 5f orbitals in these states weren't compared, so some of the difference between them may not be a coupling of the spins.", "r²SCAN can give a metal moments that are too large, or that the real one lacks, and can choose the wrong order."], "caution": "Some of these results are doubtful; see the notes after them.", "structure": {"cell": {"a": 3.56, "b": 11.803, "c": 11.585}, "sites": [["Ba", "4c", 0, 0.097, 0.25], ["Cu", "4c", 0, 0.8277, 0.25], ["Pu", "8f", 0, 0.3662, 0.0562], ["N", "4a", 0, 0, 0], ["N", "4c", 0, 0.4162, 0.25], ["N", "8f", 0, 0.2528, 0.5996]], "relaxed_in": "r²SCAN", "starting_structure": "a calculated one from the Alexandria database"}, "values": {"magnetic_order": "ferromagnetic", "kind_of_order_is_decided_in_this_method": true, "net_moment_μB_per_formula_unit": 7.0, "magnetisation_T": 0.67, "site_moments_μB": {"Cu": -0.17, "Pu": 3.43, "N1": -0.19, "N2": -0.24, "N3": -0.2}, "spin_polarisation_at_fermi_level_percent": 100, "whole_band_gap_of_the_insulating_spin_eV": 1.58, "with_spin_orbit": {"sizes_of_spin_moments_μB": {"Cu": 0.18, "Pu": 3.27, "N": 0.21}, "net_spin_moment_μB_per_formula_unit": 6.7}, "without_it_on_the_same_k_points": {"sizes_of_spin_moments_μB": {"Cu": 0.17, "Pu": 3.43, "N": 0.21}, "net_spin_moment_μB_per_formula_unit": 7.0}, "list_of_orders": [{"order": "parallel spins", "energy_meV_per_magnetic_atom": 0}, {"order": "spins opposed in none of the Pu–Pu pairs at 3.42 Å, none at 3.52 Å, all at 4.49 Å and none at 4.93 Å", "energy_meV_per_magnetic_atom": 44}, {"order": "spins opposed in none of the Pu–Pu pairs at 3.42 Å, all at 3.52 Å, none at 4.49 Å and none at 4.93 Å", "energy_meV_per_magnetic_atom": 75}, {"order": "spins opposed in all of the Pu–Pu pairs at 3.42 Å, all at 3.52 Å, none at 4.49 Å and all at 4.93 Å", "energy_meV_per_magnetic_atom": 83}, {"order": "spins opposed in none of the Pu–Pu pairs at 3.42 Å, half at 3.52 Å, all at 4.49 Å and all at 4.93 Å", "energy_meV_per_magnetic_atom": 132}]}, "ground_state": {"method": "r²SCAN", "program": "dft", "energy_above_hull_meV_per_atom": 0}, "notes_on_the_results": {"notes": ["By their coarse meshes of k-points, the list's energies can be several meV off.", "The pairs that N bridges at over 140° are Cu–N–Pu at 4.22 Å (172°), all opposed; and Pu–N–Pu at 4.49 Å (151°) and 4.93 Å (180°), all parallel.", "This is the lowest state found from 13 collinear starts. The list's distances and energies, per Pu, are from rougher runs with fewer k-points, on the structure relaxed from parallel spins. With the two compared states relaxed and with the full k-points, the best other state lies 47 meV per Pu higher. The list leaves out further states, from +90 up.", "It is a half-metal, with its gap in the minority spin. DFT can miss strong correlation in the 5f bands of plutonium, so the real states at the Fermi level may be quite different.", "The ground state's bands, in r²SCAN, touch or overlap only slightly, and that functional can close a real gap.", "Spin–orbit coupling takes the ground state's density of states at the Fermi level from 0.18 to 0.29 per eV per atom."]}}